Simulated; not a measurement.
{"material": "amorphous Zn₆₆Al₃₄ oxide", "nominal_atomic_percent": {"Al": 15.67, "O": 53.92, "Zn": 30.41}, "how_its_cells_were_made": "The learned potential PET-MAD-S 1.6 cooled 6 melts of about 102 atoms (starting temperature 3100 to 3600 K) at 68 to 78 K/ps, with its pressure corrected to DFT's, to 45% of their starting temperature, and then to 300 K in a few ps. VASP, in r²SCAN+rVV10 without spin, then relaxed each glass's atoms and volume at 0 K. Springs kept the hot anions from pairing. So fast a quench leaves more disorder than a real glass has, and the composition may really crystallise or unmix.", "cell": "Number 1 of 6. One cell's values scatter about the glass's.", "atoms_in_the_cell": {"Al": 16, "O": 55, "Zn": 31}, "structure": {"method": "A learned potential's quench, last relaxed in r²SCAN+rVV10 by our DFT code.", "cubic_cell_side_angstrom": 10.702, "positions_angstrom": {"Al": [[0.41, 8.78, 5.82], [5.7, 2.42, 10.52], [0.94, 6.77, 3.54], [1.95, 1.78, 2.3], [5.66, 5.96, 5.06], [1.43, 9.41, 8.61], [7.67, 8.71, 2.06], [0.07, 0.98, 4.67], [6.47, 9.41, 7.3], [2.16, 2.51, 6.66], [9.42, 3.19, 2.96], [0.05, 6.0, 6.35], [1.92, 3.95, 3.9], [2.16, 6.47, 8.88], [2.84, 0.93, 10.61], [7.54, 1.64, 8.1]], "O": [[3.12, 2.8, 3.22], [9.13, 1.78, 7.43], [7.03, 10.67, 8.36], [0.56, 6.86, 1.82], [6.08, 1.92, 3.94], [1.03, 1.36, 6.04], [7.27, 6.49, 5.41], [4.9, 4.84, 6.16], [3.9, 6.36, 8.66], [9.61, 5.16, 7.37], [10.13, 10.17, 5.45], [3.13, 8.3, 2.14], [5.87, 3.48, 1.24], [7.9, 9.06, 0.33], [2.27, 5.59, 3.4], [0.23, 9.75, 0.76], [3.05, 0.37, 1.61], [2.09, 3.93, 5.62], [9.19, 1.68, 4.36], [8.33, 10.13, 2.86], [1.36, 5.36, 9.97], [8.34, 7.17, 2.57], [6.35, 6.35, 0.33], [1.42, 3.05, 8.11], [7.31, 2.23, 9.73], [3.93, 10.18, 4.56], [8.85, 4.49, 1.6], [9.01, 1.88, 1.76], [4.99, 9.11, 10.44], [10.43, 9.72, 8.54], [0.56, 3.14, 3.08], [4.39, 1.33, 9.91], [1.26, 8.29, 4.34], [5.92, 8.78, 2.43], [1.8, 2.21, 0.58], [4.49, 7.36, 4.96], [1.6, 6.2, 7.2], [5.52, 5.32, 3.39], [9.35, 7.02, 10.1], [6.11, 0.82, 0.98], [3.81, 5.93, 1.02], [10.59, 5.83, 4.6], [6.81, 9.71, 5.61], [4.68, 9.46, 7.47], [3.82, 1.86, 6.72], [10.02, 7.61, 6.48], [6.62, 2.35, 6.79], [1.87, 8.04, 9.62], [0.99, 0.52, 3.22], [5.13, 3.69, 9.31], [6.97, 7.89, 8.07], [8.33, 4.05, 4.07], [9.96, 3.62, 9.72], [1.79, 9.11, 6.89], [2.31, 0.09, 9.17]], "Zn": [[9.48, 6.31, 1.24], [10.18, 3.3, 7.77], [3.93, 6.55, 3.02], [4.02, 0.53, 8.17], [2.44, 9.72, 3.32], [7.56, 2.76, 5.19], [5.55, 8.97, 4.31], [6.62, 10.33, 10.23], [4.77, 10.21, 1.54], [1.62, 8.49, 0.93], [10.04, 5.48, 9.32], [4.91, 7.61, 0.99], [6.89, 5.1, 1.79], [8.63, 3.02, 0.2], [1.97, 5.76, 1.06], [7.42, 7.41, 9.89], [8.57, 5.96, 4.1], [4.72, 1.19, 5.09], [9.7, 9.02, 10.17], [10.41, 0.45, 7.33], [9.97, 0.16, 1.91], [5.19, 3.45, 7.46], [3.47, 8.84, 5.97], [8.24, 6.96, 6.95], [8.31, 10.48, 4.77], [5.01, 3.35, 2.95], [3.17, 5.4, 6.49], [1.19, 3.37, 9.96], [7.23, 1.21, 2.47], [4.86, 5.27, 10.2], [4.51, 8.12, 8.91]]}}, "density": {"method": "The volume that VASP's r²SCAN+rVV10 gave after the learned potential's quench.", "known_error": "It was 4% from the measured density (root mean square) in 45 oxide glasses and dense films.", "g_per_cm3": 4.52}, "thermal_conductivity": {"method": "Calculated by the harmonic theory of Allen and Feldman, in r²SCAN+rVV10 without spin, by our plane-wave PAW DFT code. That relaxed the cell's atoms again at its volume, to 0.003 eV/Å, and found its force constants by perturbation theory, at 500 eV and Γ. They were interpolated to 4×4×4 wavevectors, with the long-ranged forces of the Born charges. A mode's diffusivity sums its couplings to the others by the heat flux, and we gave that sum's delta function a Gaussian's standard deviation of 1.1 meV, which is four spacings of the lower half of the modes. The modes have Bose–Einstein statistics, and the structure is frozen at every temperature. Anharmonicity, the long free paths of sound waves, any electrons' heat and a film's interfaces are left out.", "known_error": "It usually reads low, and it failed its check on films. For about 55 bulk oxide glasses at room temperature, it gave a median 0.8 of the measured value, and 0.65 to 1.1 for eight in ten. About a quarter of those were measured as diffusivities, which we multiplied by our own heat capacities. For 19 oxide and nitride films the median was 0.8 too, but that range was 0.5 to 1.6, and it predicted the changes between one laboratory's films no better than assuming none. In–Zn and In–Ga–Zn oxides read 0.45 to 0.75, and no oxide of Hf or Zr could be checked. Other temperatures are nearly unchecked, and the cold values can be much lower still, as Si₃N₄'s was at 100 K.", "at_300_k_w_per_m_k": 0.809, "along_x_y_and_z_at_300_k_w_per_m_k": [0.745, 0.813, 0.868], "by_temperature_w_per_m_k": {"100 K": 0.464, "150 K": 0.605, "200 K": 0.699, "250 K": 0.763, "300 K": 0.809, "400 K": 0.866, "500 K": 0.898, "600 K": 0.917}}, "dielectric_response": {"method": "Perturbation theory in r²SCAN+rVV10 by our DFT code, on a shifted 2×2×2 mesh, with the ions' part from the harmonic modes at Γ. One soft mode can dominate that part in a cell.", "known_error": "These weren't themselves checked against measurements. In 356 oxide cells both constants were a median 2% above those of a method in VASP, whose static constant erred by about 25% against measured oxides. That one was 1.6 to 1.8 times too high for five of nine films with much La or Zr, and only 0.4 to 0.6 of the four highest measured constants, those of Nb₂O₅, SrTa₂O₆, LaLuO₃ and a bismuth borate.", "electronic_dielectric_constant": 3.44, "static_dielectric_constant": 12.0, "mean_born_charges_e": {"Al": 2.67, "O": -1.93, "Zn": 2.05}}, "run_times": ["r²SCAN+rVV10 relaxation, perturbation theory with a field and Allen–Feldman sums in our DFT code (102 atoms): 520 s on 16 vCPUs (AMD EPYC)."]}